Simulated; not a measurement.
{"formula": "RbFeBr4", "space_group": "P2_1/m", "property": "refractive index and optical absorption", "method": {"name": "r²SCAN+U+rVV10 by independent particles, moved to HSE06's gap, without excitons, local fields, phonons or spin–orbit coupling", "program": "dft", "known_error": "We have no test on magnets, and in our tests on 54 other crystals with direct gaps over 1.2 eV, it missed the refractive index measured below the gap by 3% on average."}, "notes": ["In a magnet one shift for all transitions is crude, and those within an ion's own shell, which colour many such crystals, are missing.", "The onsets share the error of HSE06's gap. In our tests on 44 magnetic insulators of 3d metals, HSE06 missed the measured gap, mostly an edge of absorption, by 0.7 eV on average, and was usually too wide.", "Coordinates of k are in the reciprocal axes of the conventional cell.", "The remaining notes are on the crystal's structure and ground state.", "In our tests on five chlorides and bromides, the gap in r²SCAN with a U was up to 1.5 eV too narrow.", "r²SCAN+U+rVV10 can choose the wrong magnetic order, or give one to a crystal that really has none."], "caution": "The crystal's structure or ground state is in some doubt; see the notes after the results.", "values": {"refractive_index_at_long_wavelengths": 1.79, "electronic_permittivity": 3.21, "refractive_index_at_589_nm": 1.88, "refractive_index_at_589_nm_by_polarisation": {"at 40° from c": 1.87, "along b": 1.88, "at 50° from a": 1.9}, "birefringence_at_long_wavelengths": 0.025, "birefringence_at_589_nm": 0.035, "abbe_number": 9.1, "onset_of_direct_absorption_at_1_per_μm_eV": 3.19, "onset_above_band_gap_eV": 0.1, "onset_of_direct_absorption_at_10_per_μm_eV": 3.26, "direct_absorption_at_589_nm_per_μm": 0, "efficiency_of_an_ideal_solar_cell_0.5_μm_thick_by_direct_absorption_percent": 2.8}, "structure": {"cell": {"a": 6.681, "b": 9.994, "c": 6.736, "beta": 99.4}, "sites": [["Rb", "2e", 0.0801, 0.25, 0.217], ["Fe", "2e", 0.5763, 0.25, 0.7162], ["Br", "2e", 0.2257, 0.25, 0.734], ["Br", "2e", 0.6098, 0.25, 0.3738], ["Br", "4f", 0.267, 0.5611, 0.1181]], "relaxed_in": "r²SCAN+U+rVV10 (U = 2.5 eV on Fe)", "starting_structure": "a calculated one from the Alexandria database"}, "ground_state": {"method": "r²SCAN+U+rVV10", "program": "dft", "energy_above_hull_meV_per_atom": 24, "magnetic_order": "antiferromagnetic"}, "notes_on_the_results": {"notes": ["Every transition is moved up by 0.79 eV, which makes the least direct gap 3.15 eV, as in HSE06. The band gap in HSE06 is 3.09 eV, and without phonons nothing is absorbed between the two.", "The transition across r²SCAN+U+rVV10's least direct gap, at the zone-boundary point k = (0, 0.5, 0), is weak: its Kane energy 2|p|²/m is 0.12 eV, as a mean over polarisations. That is summed over the 3 transitions within about 0.03 eV of the lowest. No transition at that point up to 3.0 eV higher has a mean Kane energy of 1 eV.", "The polarisations' onsets lie close together: their spread, from where one reaches 1 per μm to where all do, is 0.05 eV.", "Up to 10 eV, the mean ε₂, smoothed by 0.1 eV, has 5 peaks, of which the lowest in energy and the most prominent are 3.3 at 3.5 eV, 2.2 at 4.5 eV, 1.9 at 5.4 eV and 2.8 at 6.4 eV.", "Sunlight (AM1.5G) offers 1.4 mA/cm² above the band gap of 3.09 eV, of which a film 500 nm thick on a mirror, with no reflection at its front, absorbs 1.1 by direct transitions. With only the radiative loss of a perfect absorber with that gap, a film's efficiency would be 2.8%.", "The remaining notes are on the crystal's structure and ground state.", "The crystal's relaxation moved far from the starting structure.", "Another structure of this formula, one from our own calculations in space group P2_1/c, lies 15 meV per atom below the crystal."]}, "run_times": {"this_property": ["HSE06 single point with band energies (12 atoms, 20 k-points, bands at 8 k-points, spin-polarised): 25 s on 16 vCPUs (AMD EPYC).", "r²SCAN+U+rVV10 single point with independent-particle optics (12 atoms, 90 k-points, 45-point k-mesh for the optics, 138 bands, k·p interpolation between the k-points, spin-polarised): 2.0 min on 16 vCPUs (Intel Xeon).", "r²SCAN+U+rVV10 single point with independent-particle optics (12 atoms, 90 k-points, 1 k-point for the optics, 36 empty bands, spin-polarised): 67 s on 16 vCPUs (Intel Xeon).", "Together these used 57 vCPU-minutes."]}}